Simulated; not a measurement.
{"formula": "MoSbO5", "space_group": "P2_1/c", "property": "band gap and magnetic moments under pressure", "method": {"name": "r²SCAN+U (U = 2.7 eV on Mo), from cells of slightly less and more volume with the shape and atoms relaxed, at 0 K", "program": "dft", "known_error": "In our tests of r²SCAN on nine mostly stiff crystals without moments, the gap's dE/d ln V was on average 1.0 eV from the measured one and its dE/dP 7 meV per GPa, though a soft crystal's error per GPa can be many times that, and those tests say nothing of a magnet's slopes."}, "notes": ["The slopes leave out spin–orbit coupling, which can change them.", "The remaining notes are on the crystal's structure and ground state.", "The gap in r²SCAN+U may be too narrow, but a U on Mo or W can also open a gap in a crystal that is really a metal.", "r²SCAN+U can choose the wrong magnetic order, or give one to a crystal that really has none.", "A U can give moments to a compound with one d electron that really has none, as it does the metal SrVO₃, and VO₂, whose ions really pair."], "caution": "Some of these results are doubtful; see the notes after them.", "values": {"gap_slope_with_pressure_meV_per_GPa": null, "gap_slope_with_log_volume_eV": null, "least_direct_gap_slope_with_log_volume_eV": null, "log_moment_slope_with_log_volume": 0.17, "hydrostatic_bulk_modulus_GPa": 96.6}, "structure": {"cell": {"a": 5.192, "b": 9.807, "c": 7.261, "beta": 108.63}, "sites": [["Mo", "4e", 0.0089, 0.0061, 0.2707], ["Sb", "4e", 0.425, 0.2436, 0.1174], ["O", "4e", 0.1359, 0.1055, 0.0908], ["O", "4e", 0.1648, 0.1015, 0.5116], ["O", "4e", 0.252, 0.6352, 0.8321], ["O", "4e", 0.3173, 0.5927, 0.2866], ["O", "4e", 0.3927, 0.1913, 0.8577]], "relaxed_in": "r²SCAN+U (U = 2.7 eV on Mo)", "starting_structure": "a calculated one from the Alexandria database"}, "ground_state": {"method": "r²SCAN+U", "program": "dft", "energy_above_hull_meV_per_atom": 89, "band_gap_eV": 2.12, "band_gap_with_spin_orbit_eV": 2.11, "magnetic_order": "antiferromagnetic"}, "notes_on_the_results": {"notes": ["With 2% less and more volume (steps of 0.02 in ln V), and the shape and atoms relaxed, in the same magnetic order, the pressure changes by +2.15 and −1.72 GPa, which is a bulk modulus of 96.6 GPa. Each 1% of volume changes a by 0.36%, b by 0.25% and c by 0.36%, and the angles too.", "The r²SCAN+U gap changes by +1 meV when squeezed and by −51 meV when stretched. Those make no single slope. The squeezed side alone gives a dE/d ln V of −0.05 eV and the stretched side −2.55, and neither counts as a result.", "The least direct gap changes by −4 meV when squeezed and by −47 meV when stretched. Those make no single slope. The squeezed side alone gives a dE/d ln V of 0.18 eV and the stretched side −2.35, and neither counts as a result.", "The integral of the spin density's size, which is 0.17 μB per atom, changes by −0.59% when squeezed and by +0.08% when stretched, so d ln m/d ln V is 0.17.", "The remaining notes are on the crystal's structure and ground state.", "A U works against bonds between atoms of Mo or W, and favours moments in their place. In this crystal, atoms of Mo or W have moments, and their polyhedra share edges or faces. Not all such neighbours really bond. But if these do, their moments, their couplings and the gap may be false, and a form with shorter bonds may be more stable. An oxide may also seem much more stable than it is: of 36 with such moments, the U lowered the energy above the hull in 28, and by over 100 meV per atom in 11."]}, "run_times": {"this_property": ["r²SCAN+U relaxation in a fixed cell, 11 runs (56 atoms, 63 k-points, spin-polarised): from 84 s (5 steps) to 8.0 min (7 steps) on 16 vCPUs, summing to 55 min.", "r²SCAN+U single point with band energies, 3 runs (56 atoms, 63 k-points, bands at 54 k-points, spin-polarised): 56 s to 3.2 min each on 16 vCPUs, summing to 6.2 min.", "Together these used 16 vCPU-hours."]}}